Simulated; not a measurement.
{"formula": "Sr3Al", "space_group": "Cmcm", "property": "a calculation that gave no result", "of": {"calculation": "magnetocrystalline anisotropy", "settings": {"functional": "r2SCAN", "self-consistent": false}}, "method": {"name": "magnetocrystalline anisotropy, for the crystal as relaxed in r²SCAN", "program": "dft"}, "caution": "The crystal's structure or ground state is in some doubt; see the notes after the results.", "structure": {"cell": {"a": 4.403, "b": 14.782, "c": 10.799}, "sites": [["Sr", "4c", 0, 0.067, 0.25], ["Sr", "8f", 0, 0.3546, 0.0633], ["Al", "4c", 0, 0.7402, 0.25]], "relaxed_in": "r²SCAN", "starting_structure": "a calculated one from the Alexandria database"}, "ground_state": {"method": "r²SCAN", "program": "dft", "energy_above_hull_meV_per_atom": 47, "magnetic_order": "ferromagnetic", "kind_of_order_is_decided_in_this_method": false}, "notes_on_the_results": {"notes": ["The anisotropy is not settled, since the spins' response to spin–orbit coupling could not be solved.", "The remaining notes are on the crystal's structure and ground state.", "DFT often gives a metal weak moments that the real one lacks, so this one's may not be real."]}, "run_times": {"this_calculation": ["r²SCAN single point with force-theorem magnetic anisotropy, stopped by an error (8 atoms, 108 k-points, spin-polarised): 85 s on 16 vCPUs (Intel Xeon)."]}}